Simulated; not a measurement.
{"formula": "Np2NCl3", "space_group": "C2/m", "property": "effective masses", "method": {"name": "r²SCAN without spin–orbit coupling or phonons, as the bare bands' conductivity masses, averaged over each edge's carriers at 300 K", "program": "The DFT code and BoltzTraP2 26.3.1"}, "notes": ["A carrier's mass is the harmonic mean over directions.", "The distance to the next band is the least at one k-point, among the states within 0.1 eV of the edge.", "The masses are averaged over magnetic domains.", "The moments are held in their order, which a real crystal may have lost at 300 K. Another order, even of nearly the same energy, can halve or double a heavy mass.", "Values are capped at 50 mₑ. A heavier mass is only rough, and the interpolation's noise can make it far too light.", "In reality an actinide's 5f bands are much changed by spin–orbit coupling and by correlation, which are left out, so the figures for any edge that is made of them are only a rough guide.", "The remaining notes are on the crystal's structure and ground state.", "A partly filled 5f shell has several states in r²SCAN, and a calculation can end in one that is up to 0.1 eV per atom above the lowest, with another gap and another ranking of the magnetic orders.", "The ground state's moments on neptunium are the spins alone, without the orbital moments that spin–orbit coupling brings. The real moments on neptunium, and their order, may be quite different, or they may vanish.", "r²SCAN puts the filled 5f levels of neptunium too high and the empty ones too low, so the real gap may be much wider than r²SCAN's, as it was by 1.5 to 2 eV in our tests of three dioxides.", "With spin–orbit coupling a gap in r²SCAN is usually too narrow, so it needn't be nearer the real one than the gap without.", "r²SCAN can choose the wrong magnetic order, or give one to a crystal that really has none."], "caution": "Some of these results are doubtful; see the notes after them.", "values": {"electron_mass_mₑ": 3.8, "electron_masses_by_direction_mₑ": {"along b": 2.3, "at 2° from [10−1]": 3.7, "at 22° from the normal to the ab plane": 10}, "electron_density_of_states_mass_mₑ": 3.3, "effective_density_of_conduction_states_at_300_K_per_cm3": 1.5e+20, "distance_to_the_next_conduction_band_of_its_spin_eV": 0.3, "hole_mass_mₑ": "over 50", "hole_masses_by_direction_mₑ": {"along b": "over 50", "at 6° from a": "over 50", "at 6° from the normal to the ab plane": "over 50"}, "hole_density_of_states_mass_mₑ": 16, "effective_density_of_valence_states_at_300_K_per_cm3": 1.5e+21, "distance_to_the_next_valence_band_of_its_spin_eV": 0.2}, "structure": {"cell": {"a": 15.953, "b": 4.021, "c": 10.53, "beta": 118.12}, "sites": [["Np", "4i", 0.0894, 0, 0.4517], ["Np", "4i", 0.3671, 0, 0.2078], ["N", "4i", 0.0727, 0, 0.6551], ["Cl", "4i", 0.1645, 0, 0.017], ["Cl", "4i", 0.2744, 0, 0.3862], ["Cl", "4i", 0.4461, 0, 0.7581]], "relaxed_in": "r²SCAN", "starting_structure": "a calculated one from the Alexandria database"}, "ground_state": {"method": "r²SCAN", "program": "dft", "energy_above_hull_meV_per_atom": 0, "magnetic_order": "antiferromagnetic"}, "notes_on_the_results": {"notes": ["Holes: 55 mₑ along b, 120 at 6° from a and 620 at 6° from the normal to the ab plane, with a harmonic mean of 110. Their density-of-states mass, with all bands and valleys, is 15.6 mₑ. At the edge's own wavevector, the next band of its spin lies 0.20 eV lower. Among the states within 0.1 eV of the edge, that vertical distance is no smaller.", "The gap of these bands, 0.74 eV, is well under HSE06's, 1.64, so their edges may be other states than the real ones, or have other shapes.", "The magnetic cell is twice as large as the crystal's primitive cell. That folds the bands, so the next band can be the same one, brought from another wavevector.", "The remaining notes are on the crystal's structure and ground state.", "In its magnetic order, a distortion strains the crystal by up to 0.7% and shifts atoms by up to 0.04 Å, which is averaged out in the structure that is given."], "on_the_method": {"known_error": "We have no test on magnets or on bands as narrow as its electrons' and holes', whose masses depend strongly on the functional, and whose real carriers often hop as small polarons."}}, "run_times": {"this_property": ["r²SCAN single point with band energies, 5 runs (24 atoms, 72 k-points, spin-polarised): from 14 min (bands at 51 k-points) to 26 min (bands at 294 k-points) on 16 vCPUs (Intel Xeon), summing to 90 min.", "BoltzTraP2, band interpolation and Boltzmann transport (24 atoms, 22 bands, 448 irreducible k-points): 7 s on 4 vCPUs (AMD EPYC).", "Together these used 24 vCPU-hours."]}}